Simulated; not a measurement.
{"material": "amorphous Ga₀.₉Lu₀.₁O₁.₅ on 4H-SiC", "family": "amorphous insulators on GaN and silicon carbide", "design": {"channel": "4H-SiC", "host": "Ga", "guest": "Lu", "share": 0.1, "nitrogen": 0}, "what": "one cell of amorphous Ga₀.₉Lu₀.₁O₁.₅", "formula": "Ga43Lu5O72", "method": "Quenched from the melt with the learned potential PET-MAD, which also gave the vibrations, and relaxed with its cell in r²SCAN (our DFT code). The gap with vibrations is from one snapshot, so its difference from the gap at rest is noisy. A gap is at Γ. It passes over one filled level for every 20 anions, and up to as many empty ones that are spread over fewer than ten atoms. The optical permittivity is from r²SCAN in VASP.", "check_against_measurements": {"summary": "Barriers for holes were compared with 18 photoemission values from three groups, mostly of simple oxides on GaN. A change of insulator within one group's values was 0.63 eV off, against 1.03 eV for predicting no change, but among the metal oxides alone it was hardly better than predicting no change. Barriers for electrons failed the same check (1.6 eV off, no better than no change), and oxynitrides, the interface's own dipole and the other properties are unchecked.", "properties": {"barrier for holes": {"bar": "missed, with an error in a change of 0.63 eV, where 0.5 was allowed and predicting no change gives 1.03", "least_change_taken_as_resolved": "0.65 eV"}}, "failed": {"barrier for electrons": "an error in a change of 1.63 eV, against a bar of 0.50 and 1.60 for predicting no change"}}, "known_limit": "Against 12 measured cases on GaN and SiC, ten of this method's conduction edges were within about 0.8 eV, as often high as low. MgO's was about 3 eV too low, and that of an oxide of Al and Ti 1.5 eV too high. So a change in the barrier for electrons between insulators was no better than predicting none.", "caveats": ["By our own rule, a cell is partly crystallised if its cations' strongest Bragg peak is over half a perfect crystal's. Glassy ones have 0.15 to 0.4 of it, and some lie between.", "The hybrid's gaps of these glasses can miss those of real films by about 2 eV either way. Silica's is 9.9 eV against a measured 8.9 (Afanas'ev and Stesmans, 2000), and MgO's barriers on GaN are 2.3 eV for holes and 0.1 for electrons, against a measured 1.2 and 2.8 (Supardan and colleagues, 2019)."], "quench_ps": 15.3, "partly_crystallised": false, "density_g_cm3": 5.591, "optical_permittivity_zz": 3.44, "gap_ev": {"r2scan": 2.49, "hse06": 3.607, "dielectric_dependent_pbe0": 4.747, "dielectric_dependent_pbe0_with_vibrations": 4.531}, "cations": {"Ga": {"anions_around": 4.512, "median_bond_angstrom": 1.882}, "Lu": {"anions_around": 7.0, "median_bond_angstrom": 2.281}}, "largest_force_left_ev_angstrom": 0.05, "structure_from_learned_potential": {"lattice_angstrom": [[11.431, 0.0, 0.0], [0.0, 11.431, 0.0], [0.0, 0.0, 11.431]], "sites_fractional": [["O", 0.0654, 0.9233, 0.0189], ["Ga", 0.7389, 0.6562, 0.6766], ["Ga", 0.0642, 0.5141, 0.3142], ["Ga", 0.3178, 0.1153, 0.2097], ["Ga", 0.4276, 0.8185, 0.3427], ["O", 0.8745, 0.7521, 0.086], ["O", 0.9879, 0.7713, 0.837], ["O", 0.9991, 0.6597, 0.2862], ["O", 0.9955, 0.1489, 0.0436], ["Ga", 0.973, 0.9216, 0.8917], ["O", 0.296, 0.7442, 0.3146], ["Ga", 0.6027, 0.5266, 0.8658], ["O", 0.5964, 0.3112, 0.6974], ["O", 0.8117, 0.1584, 0.6236], ["Ga", 0.8698, 0.2866, 0.5418], ["Ga", 0.4627, 0.6517, 0.6894], ["O", 0.4676, 0.9516, 0.2428], ["Ga", 0.9252, 0.6587, 0.4436], ["O", 0.5903, 0.3175, 0.0528], ["Ga", 0.4445, 0.2934, 0.9681], ["O", 0.62, 0.0496, 0.0185], ["O", 0.8118, 0.9377, 0.9352], ["O", 0.8895, 0.6524, 0.6207], ["O", 0.9958, 0.154, 0.2687], ["O", 0.0944, 0.3682, 0.087], ["O", 0.6774, 0.0217, 0.4313], ["Ga", 0.0515, 0.0304, 0.1478], ["O", 0.2158, 0.3054, 0.4491], ["Ga", 0.0237, 0.7533, 0.1563], ["O", 0.2262, 0.8371, 0.8724], ["O", 0.3852, 0.5107, 0.6621], ["O", 0.3316, 0.7374, 0.6592], ["Ga", 0.4604, 0.3617, 0.6376], ["O", 0.0266, 0.899, 0.2441], ["O", 0.6051, 0.1677, 0.2831], ["O", 0.2377, 0.5862, 0.8687], ["O", 0.1092, 0.6572, 0.6619], ["O", 0.8086, 0.2618, 0.1417], ["Ga", 0.1119, 0.1961, 0.3786], ["Ga", 0.0031, 0.5208, 0.6479], ["O", 0.7793, 0.5876, 0.4054], ["O", 0.1358, 0.1731, 0.7086], ["Ga", 0.2485, 0.3711, 0.16], ["Ga", 0.374, 0.5394, 0.9442], ["Ga", 0.2424, 0.9553, 0.9872], ["Lu", 0.9901, 0.0696, 0.6367], ["Ga", 0.0011, 0.7789, 0.6613], ["Ga", 0.7823, 0.9359, 0.5176], ["Ga", 0.7986, 0.4424, 0.3292], ["O", 0.3321, 0.2611, 0.6557], ["O", 0.6334, 0.0341, 0.7724], ["O", 0.7385, 0.5254, 0.7843], ["O", 0.0175, 0.3188, 0.8643], ["Ga", 0.0353, 0.9236, 0.4], ["O", 0.7257, 0.7538, 0.8049], ["O", 0.772, 0.2517, 0.857], ["Ga", 0.7413, 0.9107, 0.7871], ["Ga", 0.9744, 0.2829, 0.1561], ["O", 0.8524, 0.9231, 0.6688], ["O", 0.6853, 0.473, 0.2193], ["O", 0.2163, 0.0972, 0.9034], ["O", 0.4776, 0.427, 0.8757], ["Ga", 0.0345, 0.4522, 0.9599], ["Ga", 0.6917, 0.1933, 0.7259], ["O", 0.9624, 0.0668, 0.8253], ["Ga", 0.1382, 0.7058, 0.9295], ["Ga", 0.0703, 0.172, 0.8891], ["O", 0.1457, 0.4396, 0.6681], ["O", 0.4861, 0.3654, 0.4815], ["O", 0.2068, 0.2299, 0.2387], ["O", 0.1798, 0.7424, 0.0936], ["Lu", 0.8536, 0.6354, 0.9262], ["O", 0.0141, 0.5228, 0.4697], ["Ga", 0.5273, 0.9394, 0.0955], ["O", 0.9658, 0.5258, 0.815], ["Ga", 0.5317, 0.0476, 0.3691], ["Ga", 0.2947, 0.142, 0.7614], ["O", 0.9486, 0.4119, 0.2647], ["Lu", 0.5831, 0.6313, 0.1554], ["Lu", 0.7971, 0.1298, 0.0018], ["O", 0.3205, 0.3903, 0.017], ["O", 0.6714, 0.5598, 0.0088], ["Ga", 0.5188, 0.0483, 0.8921], ["O", 0.1591, 0.0352, 0.4368], ["Ga", 0.3119, 0.023, 0.4995], ["Ga", 0.5261, 0.2682, 0.1924], ["O", 0.7896, 0.3022, 0.4064], ["Ga", 0.173, 0.2978, 0.6084], ["O", 0.8866, 0.3988, 0.6493], ["Ga", 0.8622, 0.3858, 0.8136], ["O", 0.8605, 0.4416, 0.9877], ["O", 0.4039, 0.3604, 0.2491], ["O", 0.4172, 0.9444, 0.974], ["O", 0.4917, 0.646, 0.848], ["Ga", 0.7304, 0.404, 0.0771], ["O", 0.4347, 0.1765, 0.8533], ["O", 0.5962, 0.6251, 0.5995], ["Ga", 0.777, 0.8762, 0.091], ["O", 0.4218, 0.1734, 0.104], ["O", 0.7268, 0.789, 0.524], ["O", 0.6282, 0.8119, 0.1053], ["O", 0.8118, 0.0126, 0.1634], ["Ga", 0.3695, 0.3104, 0.3994], ["O", 0.0223, 0.2289, 0.5167], ["O", 0.1006, 0.9101, 0.6636], ["Ga", 0.2384, 0.5717, 0.7], ["O", 0.437, 0.9269, 0.4623], ["O", 0.2094, 0.5109, 0.2432], ["Ga", 0.647, 0.6745, 0.4502], ["O", 0.9084, 0.0163, 0.4484], ["O", 0.5476, 0.7065, 0.3319], ["O", 0.3795, 0.1314, 0.3798], ["Ga", 0.2487, 0.8636, 0.7131], ["O", 0.3223, 0.0071, 0.6639], ["Lu", 0.7928, 0.1289, 0.3128], ["Ga", 0.2765, 0.653, 0.1881], ["O", 0.9912, 0.7991, 0.4885], ["O", 0.222, 0.0079, 0.144], ["O", 0.0316, 0.6085, 0.0108], ["O", 0.4062, 0.613, 0.0931]]}, "structure_after_r2scan": {"lattice_angstrom": [[11.289, 0.166, 0.169], [0.166, 11.375, 0.217], [0.169, 0.217, 11.63]], "sites_fractional": [["O", 0.0552, 0.9219, 0.0222], ["Ga", 0.7432, 0.6483, 0.6926], ["Ga", 0.0568, 0.516, 0.3197], ["Ga", 0.3194, 0.0964, 0.1898], ["Ga", 0.4155, 0.8189, 0.3449], ["O", 0.875, 0.7546, 0.0844], ["O", 0.9888, 0.77, 0.84], ["O", 0.9889, 0.6634, 0.2855], ["O", 0.9801, 0.1501, 0.04], ["Ga", 0.968, 0.9181, 0.8958], ["O", 0.2913, 0.746, 0.3004], ["Ga", 0.6017, 0.5368, 0.879], ["O", 0.6019, 0.3089, 0.6826], ["O", 0.8172, 0.1572, 0.6274], ["Ga", 0.8678, 0.2888, 0.542], ["Ga", 0.4667, 0.6611, 0.6926], ["O", 0.4399, 0.9708, 0.241], ["Ga", 0.9138, 0.6729, 0.4408], ["O", 0.6051, 0.3053, 0.0518], ["Ga", 0.4456, 0.2918, 0.967], ["O", 0.6115, 0.0473, 0.0174], ["O", 0.8051, 0.9428, 0.9352], ["O", 0.8848, 0.661, 0.6186], ["O", 0.0015, 0.1547, 0.2658], ["O", 0.0975, 0.3554, 0.0875], ["O", 0.6773, 0.0217, 0.4436], ["Ga", 0.0401, 0.0322, 0.145], ["O", 0.217, 0.3094, 0.4412], ["Ga", 0.019, 0.765, 0.1609], ["O", 0.2236, 0.8348, 0.8734], ["O", 0.3988, 0.5173, 0.6699], ["O", 0.3302, 0.7403, 0.6576], ["Ga", 0.4653, 0.3673, 0.6295], ["O", 0.0268, 0.9027, 0.2483], ["O", 0.6047, 0.155, 0.2781], ["O", 0.2389, 0.5836, 0.865], ["O", 0.1077, 0.6543, 0.6664], ["O", 0.8058, 0.264, 0.1584], ["Ga", 0.1181, 0.1931, 0.377], ["Ga", 0.0044, 0.5223, 0.6432], ["O", 0.7722, 0.569, 0.4212], ["O", 0.1411, 0.1704, 0.6908], ["Ga", 0.2493, 0.3649, 0.1645], ["Ga", 0.3707, 0.5393, 0.9478], ["Ga", 0.2345, 0.9506, 0.9816], ["Lu", 0.9956, 0.0698, 0.6311], ["Ga", 0.003, 0.78, 0.6567], ["Ga", 0.7923, 0.9272, 0.5094], ["Ga", 0.7912, 0.4384, 0.3341], ["O", 0.3373, 0.2682, 0.6539], ["O", 0.6311, 0.0315, 0.7734], ["O", 0.7304, 0.5148, 0.7868], ["O", 0.0247, 0.316, 0.8578], ["Ga", 0.0479, 0.9229, 0.4008], ["O", 0.7307, 0.7491, 0.8151], ["O", 0.7736, 0.2477, 0.854], ["Ga", 0.7431, 0.9077, 0.7907], ["Ga", 0.9704, 0.2866, 0.161], ["O", 0.8464, 0.9089, 0.6609], ["O", 0.6808, 0.4757, 0.2235], ["O", 0.2119, 0.0956, 0.8967], ["O", 0.485, 0.4303, 0.8858], ["Ga", 0.0371, 0.4397, 0.9563], ["Ga", 0.6946, 0.1906, 0.7282], ["O", 0.9707, 0.0585, 0.8164], ["Ga", 0.1339, 0.6998, 0.9273], ["Ga", 0.0597, 0.164, 0.8915], ["O", 0.1525, 0.441, 0.6605], ["O", 0.4788, 0.3958, 0.4757], ["O", 0.2248, 0.2161, 0.2452], ["O", 0.1699, 0.7346, 0.0897], ["Lu", 0.8572, 0.6325, 0.9343], ["O", 0.0106, 0.5323, 0.4715], ["Ga", 0.5164, 0.9428, 0.1], ["O", 0.9578, 0.523, 0.8098], ["Ga", 0.5311, 0.049, 0.3833], ["Ga", 0.2946, 0.147, 0.758], ["O", 0.9459, 0.4138, 0.2686], ["Lu", 0.5747, 0.6327, 0.1643], ["Lu", 0.7757, 0.1446, 0.0161], ["O", 0.3204, 0.3908, 0.0217], ["O", 0.6715, 0.5667, 0.016], ["Ga", 0.5142, 0.0455, 0.8912], ["O", 0.1703, 0.0327, 0.4348], ["Ga", 0.317, 0.0277, 0.5128], ["Ga", 0.5259, 0.2602, 0.1882], ["O", 0.7844, 0.2951, 0.4106], ["Ga", 0.178, 0.3009, 0.5984], ["O", 0.8903, 0.3972, 0.6475], ["Ga", 0.863, 0.3833, 0.8101], ["O", 0.8608, 0.4312, 0.9902], ["O", 0.408, 0.3565, 0.2482], ["O", 0.4118, 0.9429, 0.9771], ["O", 0.4895, 0.6544, 0.8492], ["Ga", 0.7296, 0.4082, 0.0856], ["O", 0.4329, 0.1801, 0.853], ["O", 0.6083, 0.6763, 0.6035], ["Ga", 0.7719, 0.8802, 0.0914], ["O", 0.4235, 0.1761, 0.096], ["O", 0.7764, 0.7889, 0.4373], ["O", 0.6216, 0.8163, 0.1177], ["O", 0.8091, 0.0123, 0.1647], ["Ga", 0.3778, 0.313, 0.4024], ["O", 0.0212, 0.2297, 0.5073], ["O", 0.1035, 0.9086, 0.6597], ["Ga", 0.2425, 0.5702, 0.6987], ["O", 0.4347, 0.9193, 0.4605], ["O", 0.2033, 0.5055, 0.2424], ["Ga", 0.6553, 0.6823, 0.4458], ["O", 0.9164, 0.0172, 0.4483], ["O", 0.5434, 0.7104, 0.3374], ["O", 0.4015, 0.1437, 0.4293], ["Ga", 0.249, 0.8654, 0.717], ["O", 0.33, 0.0059, 0.6724], ["Lu", 0.7958, 0.1269, 0.3178], ["Ga", 0.2694, 0.6478, 0.1855], ["O", 0.013, 0.7942, 0.4882], ["O", 0.2117, 0.008, 0.1294], ["O", 0.0335, 0.5923, 0.0036], ["O", 0.4035, 0.6105, 0.0921]]}, "run_times": ["r²SCAN and HSE06 on the channel's crystal in our DFT code (8 atoms): 8 s on 16 vCPUs (Intel Xeon).", "melt, quench and vibrations of the glass with PET-MAD, 6 runs (120 atoms): 2,137 to 2,236 s each on 4 vCPUs (AMD EPYC).", "r²SCAN relaxation of the glass in our DFT code, 6 runs (120 atoms): 237 to 424 s each on 16 vCPUs (AMD EPYC, Intel Xeon).", "levels of the glass in our DFT code, once with HSE06 and twice with dielectric-dependent PBE0, 6 runs (120 atoms): 476 to 861 s each on 16 vCPUs (AMD EPYC, Intel Xeon).", "melt and quench of the insulator on the channel with PET-MAD, 10 runs (290 atoms): 1,416 to 2,298 s each on 16 vCPUs (AMD EPYC).", "r²SCAN relaxation of the stack in our DFT code, 10 runs (386 atoms): 205 to 427 s each on 16 vCPUs (Intel Xeon)."]}